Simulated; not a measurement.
{"material": "amorphous SiO₂/largely crystalline HfO₂ with an oxide layer of 50% Nb and 50% W", "family": "dipole layers between amorphous silica and largely crystalline hafnia", "design": {"dopant": "W", "codopant": "Nb", "share": 50}, "added_cations_1e14_per_cm2": {"Nb": 3.63, "W": 3.63}, "method": "Learned potentials made this structure. NEP89 quenched the two films, and PET-MAD relaxed them, and then, with every mass set to 25 u, melted the middle of the stack at 5000 K, held it at 3200 K for 4.5 ps, cooled it to 1400 K in 9 ps and then to 100 K, and relaxed it. r²SCAN at 500 eV (PAW, Γ point, dipole correction) then relaxed it for up to 12 steps, towards 0.12 eV/Å. Atoms tagged 0 stayed where the potentials put them, and those tagged 2 moved as one body. The undoped stacks' and crystalline oxides' values were calculated beforehand in the DFT code, with the same PAW files. A threshold shift is the vacuum step of a blank, which is the same stack with a layer of HfO₂, less this stack's.", "check_against_measurements": "This method missed its check: for six elements, differences between mean shifts were 0.32 V off, where 0.25 was allowed and predicting no change gives 0.44. That supports a large change's direction, and not its size. The other quantities are unchecked. No measured shift was compared for Nb. No measured shift was compared for W.", "limits": "There is no silicon channel, gate metal or fixed charge, and the layer was put at the interface by hand. The potentials have no explicit long-range electrostatics. PET-MAD's energies favour large dipoles more than r²SCAN's do, so it probably exaggerates differences between layers. The slab's free faces can set its gap. The melt's height is fixed by an assumed volume for each oxide, which the added thickness mostly repeats.", "note": "This is one small glass. Its step scatters from glass to glass by 0.6 to 1.2 V, depending on the layer, so only the mean of many is a prediction. A state's shares are as the DFT code divides it among the atoms, and another division would give other shares.", "zero_of_the_shifts": "The blank only adds HfO₂ to HfO₂, which should shift nothing, yet its vacuum step lies 0.26 ± 0.05 V from that of the stack with no layer, for an unknown cause. So the zero of these shifts is unsure by about that much, and those from the blank were mostly more negative than the measured ones. This layer's mean shift is negative from the blank and positive from the stack with no layer, so the calculation doesn't show which way it moves a threshold.", "threshold_shift_of_all_cells_V": {"mean": -0.251, "standard_error": 0.067, "cells": 125, "mean_from_the_stack_with_no_layer": 0.015}, "r2SCAN": {"vacuum_step_hafnia_less_silica_eV": -0.958, "slab_gap_eV": 2.569, "highest_filled_state_shares": {"Si": 0.0, "O": 0.96, "Hf": 0.04, "W": 0.0, "Nb": 0.0}, "lowest_empty_state_shares": {"Si": 0.0, "O": 0.35, "Hf": 0.03, "W": 0.5, "Nb": 0.12}, "threshold_shift_V": -1.064, "largest_force_left_eV_per_angstrom": 0.078, "dopants": {"Nb": {"effective_coordination_number": 4.47, "oxygen_bond_angstrom": 1.915, "share_of_its_oxygens_on_Si": 0.05, "share_of_its_oxygens_on_Hf": 0.58}, "W": {"effective_coordination_number": 4.67, "oxygen_bond_angstrom": 1.836, "share_of_its_oxygens_on_Si": 0.17, "share_of_its_oxygens_on_Hf": 0.28}}, "Si_O_Si_bridges": 46, "oxygens_on_one_Si": 4, "O_O_bonds": 0}, "structure_from_the_learned_potentials": {"cell_angstrom": [10.5, 10.5, 30.0], "elements": "Si O Si O Si O Si Si O O O Si O Si O O O Si O O O O Si O Si O O O O Si O O O O O O Si Si Si Si Si O O O O O Si O O O O O O O O O Si O O O Si Si O O O Si O Si O O Si Si O O Hf Hf O O Hf O Hf O O O O Hf Hf O Hf O Hf O O Hf O O O O O Hf O Hf O O O O Hf O O O O Hf O O Hf O O Hf Hf O O Hf O Hf Hf O Hf O O O Hf O O O Hf O O O O O O Hf Hf O O O O W O O O O O W O O O Nb O O O O O W O O O Nb Nb O O W O Nb", "tags": "010100001111110111111101100110010010111010000111100000100001010011010010121221122121122112221112211121211111221211112211122212121221221222121222111111111111111111111111111111", "positions_angstrom": [[3.743, 9.258, 7.115], [5.279, 3.672, 10.739], [0.996, 9.025, 6.273], [3.674, 1.546, 10.728], [5.669, 6.847, 7.281], [3.729, 0.395, 7.328], [1.188, 6.043, 5.954], [9.689, 3.949, 5.722], [0.536, 0.95, 17.311], [1.288, 7.479, 12.757], [7.779, 3.758, 12.115], [8.716, 0.971, 9.137], [1.412, 8.24, 10.349], [1.454, 3.849, 10.618], [6.398, 7.084, 8.706], [2.454, 3.326, 15.965], [8.161, 4.803, 18.536], [6.626, 4.9, 14.321], [0.237, 4.426, 9.705], [9.011, 9.938, 9.541], [0.763, 5.446, 14.274], [1.226, 2.292, 11.121], [3.985, 4.706, 6.075], [7.682, 10.142, 11.853], [2.161, 0.949, 10.917], [5.349, 4.508, 5.149], [6.988, 3.467, 6.983], [8.629, 1.719, 10.603], [1.956, 10.227, 12.022], [10.188, 5.199, 8.388], [9.614, 4.097, 7.35], [10.036, 9.19, 11.918], [8.946, 6.193, 8.672], [3.477, 3.138, 6.314], [1.634, 4.878, 11.868], [4.702, 2.614, 8.395], [6.162, 3.367, 12.046], [8.206, 5.331, 12.052], [4.146, 2.887, 9.893], [4.295, 1.884, 7.011], [7.851, 1.244, 11.997], [2.595, 9.152, 5.965], [4.532, 5.652, 7.325], [8.241, 4.316, 5.017], [0.747, 9.041, 7.884], [2.829, 3.837, 9.759], [0.752, 5.937, 12.721], [8.108, 7.879, 10.599], [9.75, 5.79, 12.08], [8.18, 1.117, 5.979], [0.695, 7.567, 5.606], [9.844, 1.242, 7.988], [0.072, 10.287, 5.785], [0.232, 5.026, 5.136], [1.793, 0.212, 9.521], [2.716, 5.594, 5.55], [6.854, 4.629, 5.832], [5.634, 1.477, 6.198], [7.288, 1.22, 8.39], [6.315, 1.766, 12.142], [9.772, 1.103, 6.337], [8.729, 9.279, 10.988], [5.046, 8.304, 6.778], [3.22, 8.6, 8.508], [7.385, 5.605, 10.688], [7.705, 6.718, 9.573], [6.85, 6.189, 6.341], [1.797, 9.148, 9.083], [0.929, 5.877, 7.565], [10.278, 2.436, 5.538], [1.097, 8.818, 11.838], [7.044, 1.832, 6.893], [9.772, 9.102, 16.835], [2.989, 2.994, 22.97], [5.476, 1.204, 19.696], [1.74, 6.486, 24.557], [5.843, 4.741, 24.98], [2.872, 10.271, 16.48], [2.781, 9.939, 20.84], [0.594, 4.737, 24.983], [1.741, 2.988, 24.557], [4.162, 1.197, 21.284], [8.238, 2.988, 22.971], [9.463, 1.14, 21.243], [5.46, 4.004, 17.229], [9.652, 8.236, 23.452], [6.99, 2.989, 24.557], [0.735, 10.11, 14.81], [2.895, 3.056, 20.802], [0.596, 8.237, 24.977], [4.403, 8.24, 23.452], [5.517, 9.99, 23.167], [3.914, 4.83, 21.376], [3.673, 2.987, 17.579], [6.929, 8.179, 20.938], [0.596, 1.239, 24.98], [8.237, 6.492, 22.97], [9.252, 9.998, 19.209], [6.542, 10.09, 16.387], [5.368, 8.157, 19.565], [3.036, 4.742, 24.929], [7.701, 6.246, 20.886], [0.266, 6.485, 23.167], [4.555, 3.097, 19.519], [1.598, 8.2, 21.196], [3.395, 7.153, 19.18], [8.007, 9.992, 20.893], [9.468, 8.546, 21.414], [0.268, 2.989, 23.166], [2.987, 9.988, 22.969], [6.883, 1.174, 21.195], [9.653, 4.737, 23.454], [9.311, 4.734, 21.249], [6.828, 4.371, 20.896], [0.45, 1.262, 19.439], [4.807, 1.279, 17.597], [8.287, 1.242, 24.928], [1.739, 9.987, 24.554], [0.08, 8.344, 19.826], [4.179, 9.974, 19.297], [4.197, 8.232, 21.292], [9.653, 1.239, 23.453], [5.845, 1.239, 24.982], [6.989, 6.49, 24.556], [8.217, 2.824, 20.816], [3.038, 8.239, 24.927], [2.612, 6.351, 20.93], [3.037, 1.24, 24.922], [6.018, 6.215, 19.495], [8.284, 4.74, 24.925], [4.403, 4.74, 23.453], [1.624, 8.104, 17.11], [8.288, 8.239, 24.929], [8.237, 9.99, 22.971], [10.206, 4.955, 19.327], [5.517, 2.989, 23.168], [2.988, 6.489, 22.97], [5.846, 8.242, 24.98], [1.104, 6.601, 19.271], [0.264, 9.988, 23.167], [7.583, 5.894, 13.448], [4.405, 1.239, 23.451], [6.991, 9.989, 24.558], [5.516, 6.491, 23.166], [7.044, 2.5, 19.098], [9.814, 2.944, 19.409], [1.484, 4.591, 20.594], [0.979, 9.914, 16.481], [7.504, 7.92, 17.825], [8.601, 1.164, 16.166], [6.679, 10.023, 19.138], [9.218, 6.743, 19.639], [9.628, 3.672, 16.381], [2.334, 6.505, 17.738], [4.114, 6.818, 13.35], [4.864, 8.185, 17.497], [8.566, 1.596, 13.424], [0.828, 4.111, 15.611], [5.905, 5.976, 15.321], [0.813, 5.305, 17.293], [7.452, 3.677, 15.009], [2.13, 2.472, 18.87], [1.679, 1.263, 21.037], [4.474, 7.125, 14.971], [3.078, 6.441, 15.901], [0.162, 2.67, 14.462], [4.62, 8.912, 15.033], [4.696, 9.917, 16.9], [8.009, 9.538, 17.528], [1.362, 9.87, 19.307], [3.222, 4.966, 18.028], [8.89, 2.453, 15.077], [5.548, 4.162, 13.336], [6.4, 4.362, 18.79]]}, "structure_after_r2SCAN": {"cell_angstrom": [10.5, 10.5, 30.0], "elements": "Si O Si O Si O Si Si O O O Si O Si O O O Si O O O O Si O Si O O O O Si O O O O O O Si Si Si Si Si O O O O O Si O O O O O O O O O Si O O O Si Si O O O Si O Si O O Si Si O O Hf Hf O O Hf O Hf O O O O Hf Hf O Hf O Hf O O Hf O O O O O Hf O Hf O O O O Hf O O O O Hf O O Hf O O Hf Hf O O Hf O Hf Hf O Hf O O O Hf O O O Hf O O O O O O Hf Hf O O O O W O O O O O W O O O Nb O O O O O W O O O Nb Nb O O W O Nb", "tags": "010100001111110111111101100110010010111010000111100000100001010011010010121221122121122112221112211121211111221211112211122212121221221222121222111111111111111111111111111111", "positions_angstrom": [[3.743, 9.258, 7.115], [5.236, 3.636, 10.745], [0.996, 9.025, 6.273], [3.644, 1.515, 10.712], [5.669, 6.847, 7.281], [3.729, 0.395, 7.328], [1.188, 6.043, 5.954], [9.689, 3.949, 5.722], [0.482, 0.844, 17.314], [1.2, 7.435, 12.749], [7.714, 3.688, 12.102], [8.709, 0.934, 9.129], [1.414, 8.205, 10.346], [1.426, 3.821, 10.615], [6.398, 7.084, 8.706], [2.367, 3.198, 15.981], [8.09, 4.658, 18.51], [6.549, 4.828, 14.309], [0.22, 4.408, 9.697], [8.939, 9.879, 9.493], [0.732, 5.371, 14.277], [1.201, 2.264, 11.122], [3.985, 4.706, 6.075], [7.643, 10.076, 11.832], [2.134, 0.919, 10.926], [5.349, 4.508, 5.149], [6.988, 3.467, 6.983], [8.631, 1.646, 10.613], [1.944, 10.187, 12.022], [10.188, 5.199, 8.388], [9.614, 4.097, 7.35], [10.024, 9.204, 11.86], [8.946, 6.193, 8.672], [3.477, 3.138, 6.314], [1.594, 4.848, 11.864], [4.702, 2.614, 8.395], [6.105, 3.285, 12.047], [8.142, 5.261, 12.035], [4.112, 2.86, 9.886], [4.295, 1.884, 7.011], [7.812, 1.175, 11.988], [2.595, 9.152, 5.965], [4.532, 5.652, 7.325], [8.241, 4.316, 5.017], [0.747, 9.041, 7.884], [2.796, 3.804, 9.749], [0.694, 5.881, 12.73], [8.101, 7.809, 10.636], [9.687, 5.701, 12.113], [8.18, 1.117, 5.979], [0.695, 7.567, 5.606], [9.844, 1.242, 7.988], [0.072, 10.287, 5.785], [0.232, 5.026, 5.136], [1.759, 0.186, 9.532], [2.716, 5.594, 5.55], [6.854, 4.629, 5.832], [5.634, 1.477, 6.198], [7.288, 1.22, 8.39], [6.27, 1.686, 12.096], [9.772, 1.103, 6.337], [8.698, 9.235, 10.959], [5.046, 8.304, 6.778], [3.22, 8.6, 8.508], [7.375, 5.526, 10.638], [7.696, 6.682, 9.574], [6.85, 6.189, 6.341], [1.792, 9.127, 9.09], [0.929, 5.877, 7.565], [10.278, 2.436, 5.538], [1.073, 8.783, 11.833], [7.044, 1.832, 6.893], [9.722, 9.018, 16.835], [2.879, 2.855, 22.988], [5.395, 1.077, 19.714], [1.63, 6.347, 24.574], [5.733, 4.602, 24.998], [2.816, 10.135, 16.518], [2.686, 9.812, 20.857], [0.483, 4.598, 25.001], [1.63, 2.85, 24.574], [4.067, 1.057, 21.294], [8.128, 2.849, 22.988], [9.368, 0.996, 21.253], [5.38, 3.87, 17.243], [9.542, 8.097, 23.47], [6.88, 2.85, 24.575], [0.715, 9.992, 14.814], [2.808, 2.925, 20.82], [0.486, 8.098, 24.994], [4.292, 8.102, 23.47], [5.407, 9.851, 23.185], [3.817, 4.701, 21.384], [3.594, 2.862, 17.596], [6.83, 8.046, 20.953], [0.485, 1.1, 24.997], [8.127, 6.353, 22.988], [9.159, 9.844, 19.219], [6.461, 9.96, 16.392], [5.266, 8.017, 19.594], [2.926, 4.603, 24.946], [7.609, 6.118, 20.905], [0.156, 6.346, 23.185], [4.472, 2.96, 19.533], [1.501, 8.064, 21.208], [3.297, 7.03, 19.195], [7.918, 9.848, 20.904], [9.375, 8.404, 21.422], [0.158, 2.85, 23.184], [2.877, 9.849, 22.986], [6.791, 1.028, 21.209], [9.543, 4.598, 23.471], [9.209, 4.598, 21.259], [6.738, 4.239, 20.89], [0.375, 1.143, 19.45], [4.735, 1.16, 17.618], [8.177, 1.103, 24.946], [1.629, 9.848, 24.571], [-0.005, 8.203, 19.839], [4.088, 9.846, 19.298], [4.094, 8.101, 21.31], [9.543, 1.1, 23.47], [5.735, 1.1, 25.0], [6.879, 6.351, 24.573], [8.127, 2.684, 20.835], [2.927, 8.1, 24.945], [2.51, 6.21, 20.953], [2.927, 1.102, 24.939], [5.961, 6.098, 19.489], [8.174, 4.601, 24.943], [4.292, 4.601, 23.471], [1.537, 7.988, 17.141], [8.178, 8.1, 24.946], [8.127, 9.851, 22.989], [10.111, 4.815, 19.344], [5.406, 2.85, 23.186], [2.878, 6.35, 22.988], [5.736, 8.103, 24.997], [1.016, 6.454, 19.294], [0.154, 9.849, 23.184], [7.456, 5.834, 13.396], [4.295, 1.1, 23.469], [6.881, 9.85, 24.575], [5.406, 6.352, 23.183], [6.967, 2.361, 19.119], [9.723, 2.809, 19.428], [1.388, 4.452, 20.615], [0.924, 9.8, 16.491], [7.494, 7.78, 17.739], [8.517, 1.078, 16.171], [6.587, 9.863, 19.139], [9.121, 6.605, 19.656], [9.563, 3.585, 16.377], [2.25, 6.379, 17.763], [3.996, 6.694, 13.368], [4.825, 8.05, 17.523], [8.49, 1.526, 13.429], [0.772, 4.02, 15.606], [5.836, 5.891, 15.325], [0.736, 5.194, 17.292], [7.401, 3.621, 14.994], [2.048, 2.354, 18.893], [1.585, 1.14, 21.054], [4.384, 7.019, 14.98], [3.008, 6.321, 15.941], [0.085, 2.597, 14.453], [4.533, 8.792, 15.054], [4.634, 9.794, 16.956], [7.944, 9.413, 17.511], [1.272, 9.746, 19.336], [3.132, 4.834, 18.052], [8.82, 2.375, 15.091], [5.478, 4.045, 13.349], [6.34, 4.226, 18.794]]}, "run_times": ["melt and quench of 2 cells with the learned potential PET-MAD, 64 runs (174 atoms): 2,181 to 5,642 s each on 4 vCPUs (AMD EPYC, Intel Xeon).", "r²SCAN relaxation, 128 runs (174 atoms): 111 to 949 s each on 16 vCPUs (AMD EPYC, Intel Xeon).", "HSE06 single point, 4 runs (174 atoms): 442 to 530 s each on 16 vCPUs (AMD EPYC)."]}